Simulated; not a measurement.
{"material": "amorphous SiO₂/largely crystalline HfO₂ with an oxide layer of 75% Nb and 25% Li", "family": "dipole layers between amorphous silica and largely crystalline hafnia", "design": {"dopant": "Li", "codopant": "Nb", "share": 75}, "added_cations_1e14_per_cm2": {"Li": 1.81, "Nb": 5.44}, "method": "Learned potentials made this structure. NEP89 quenched the two films, and PET-MAD relaxed them, and then, with every mass set to 25 u, melted the middle of the stack at 5000 K, held it at 3200 K for 4.5 ps, cooled it to 1400 K in 9 ps and then to 100 K, and relaxed it. r²SCAN at 500 eV (PAW, Γ point, dipole correction) then relaxed it for up to 12 steps, towards 0.12 eV/Å. Atoms tagged 0 stayed where the potentials put them, and those tagged 2 moved as one body. The undoped stacks' and crystalline oxides' values were calculated beforehand in the DFT code, with the same PAW files. A threshold shift is the vacuum step of a blank, which is the same stack with a layer of HfO₂, less this stack's.", "check_against_measurements": "This method missed its check: for six elements, differences between mean shifts were 0.32 V off, where 0.25 was allowed and predicting no change gives 0.44. That supports a large change's direction, and not its size. The other quantities are unchecked. No measured shift was compared for Li. No measured shift was compared for Nb.", "limits": "There is no silicon channel, gate metal or fixed charge, and the layer was put at the interface by hand. The potentials have no explicit long-range electrostatics. PET-MAD's energies favour large dipoles more than r²SCAN's do, so it probably exaggerates differences between layers. The slab's free faces can set its gap. The melt's height is fixed by an assumed volume for each oxide, which the added thickness mostly repeats.", "note": "This is one small glass. Its step scatters from glass to glass by 0.6 to 1.2 V, depending on the layer, so only the mean of many is a prediction. A state's shares are as the DFT code divides it among the atoms, and another division would give other shares.", "zero_of_the_shifts": "The blank only adds HfO₂ to HfO₂, which should shift nothing, yet its vacuum step lies 0.26 ± 0.05 V from that of the stack with no layer, for an unknown cause. So the zero of these shifts is unsure by about that much, and those from the blank were mostly more negative than the measured ones.", "threshold_shift_of_all_cells_V": {"mean": -0.38, "standard_error": 0.066, "cells": 128, "mean_from_the_stack_with_no_layer": -0.116}, "r2SCAN": {"vacuum_step_hafnia_less_silica_eV": -1.301, "slab_gap_eV": 3.566, "highest_filled_state_shares": {"O": 0.95, "Si": 0.0, "Hf": 0.05, "Nb": 0.0, "Li": 0.0}, "lowest_empty_state_shares": {"O": 0.31, "Si": 0.01, "Hf": 0.01, "Nb": 0.66, "Li": 0.0}, "threshold_shift_V": -1.085, "largest_force_left_eV_per_angstrom": 0.093, "dopants": {"Li": {"effective_coordination_number": 4.09, "oxygen_bond_angstrom": 2.031, "share_of_its_oxygens_on_Si": 0.56, "share_of_its_oxygens_on_Hf": 0.22}, "Nb": {"effective_coordination_number": 4.82, "oxygen_bond_angstrom": 1.928, "share_of_its_oxygens_on_Si": 0.37, "share_of_its_oxygens_on_Hf": 0.37}}, "Si_O_Si_bridges": 42, "oxygens_on_one_Si": 12, "O_O_bonds": 0}, "structure_from_the_learned_potentials": {"cell_angstrom": [10.5, 10.5, 29.0], "elements": "O Si Si Si O O O Si O O O Si Si O Si O Si Si Si O Si O O Si O O O Si Si O O O O O Si O O Si O O Si O O O O Si O O Si O O O O Si O Si O O O Si Si O O Si O O O O O O O O Hf O O Hf O O O O Hf O O Hf Hf O Hf O O O Hf O Hf O O O O O Hf O Hf O O O Hf O O Hf O O Hf Hf O O Hf O O O O Hf Hf O O O O Hf O Hf O O Hf O O O Hf O O O Hf O Hf O O Hf O Nb O Nb O O Li O O O O O Li O O O Nb Nb Nb O Nb O O O", "tags": "111000111110010001101110010110011100010110000011001010110000011100100001212122111212211222111112212121112212111121222211221111222212112222221121111111111111111111111111", "positions_angstrom": [[4.86, 3.192, 12.486], [3.716, 3.566, 11.387], [6.348, 7.455, 9.09], [1.159, 3.825, 5.917], [6.919, 7.622, 5.933], [6.469, 1.469, 6.154], [10.138, 4.216, 9.899], [9.036, 3.588, 10.937], [4.874, 3.634, 18.234], [9.78, 2.882, 12.204], [4.041, 10.474, 11.118], [8.874, 3.632, 6.243], [10.361, 4.846, 8.418], [6.242, 3.012, 14.867], [3.841, 4.795, 5.721], [1.033, 4.197, 7.504], [7.846, 0.888, 6.832], [8.179, 0.991, 9.954], [4.077, 9.246, 10.021], [4.77, 3.497, 5.322], [7.475, 6.155, 11.614], [9.76, 0.717, 10.043], [2.469, 0.391, 13.135], [8.081, 8.376, 6.817], [1.217, 0.791, 8.154], [8.043, 4.668, 11.592], [1.856, 8.238, 7.335], [7.063, 10.411, 12.75], [0.502, 10.478, 9.359], [8.982, 2.022, 6.536], [10.392, 9.069, 8.786], [6.398, 6.304, 12.805], [3.268, 8.009, 10.714], [8.684, 7.197, 11.883], [2.26, 1.358, 7.051], [3.602, 4.779, 7.32], [3.718, 9.927, 8.544], [10.174, 3.627, 13.606], [2.317, 4.683, 5.129], [8.035, 2.582, 10.179], [5.216, 2.314, 13.83], [7.567, 8.204, 8.376], [1.594, 2.268, 5.902], [10.159, 4.002, 5.291], [4.715, 6.122, 5.399], [6.066, 3.047, 6.205], [1.642, 1.864, 16.511], [5.553, 8.653, 9.814], [0.318, 7.854, 7.81], [0.245, 6.421, 8.584], [1.561, 10.416, 10.592], [8.157, 9.908, 6.276], [3.112, 5.012, 11.894], [4.162, 3.597, 8.262], [10.191, 5.191, 13.257], [5.834, 7.6, 13.609], [7.372, 3.883, 5.681], [3.384, 2.216, 7.864], [7.768, 0.681, 8.417], [3.17, 9.232, 7.168], [5.41, 7.195, 6.409], [4.175, 3.86, 9.856], [6.793, 6.388, 10.184], [2.601, 0.696, 11.559], [5.585, 6.609, 7.924], [2.811, 0.039, 6.275], [2.674, 2.31, 11.31], [9.612, 7.793, 6.689], [8.996, 4.578, 7.565], [4.389, 8.449, 6.477], [5.712, 3.369, 7.777], [6.258, 8.984, 12.829], [4.174, 0.069, 23.443], [4.276, 1.845, 20.036], [5.647, 0.07, 22.058], [3.102, 0.06, 19.764], [2.882, 8.827, 23.815], [8.167, 7.068, 21.863], [8.287, 10.397, 13.759], [7.015, 8.775, 20.247], [0.633, 1.761, 18.423], [8.17, 3.569, 21.864], [0.563, 5.368, 16.532], [4.174, 3.57, 23.445], [6.759, 5.322, 22.349], [1.744, 8.814, 20.182], [7.684, 3.581, 16.055], [5.642, 7.071, 22.055], [0.075, 1.819, 23.866], [0.075, 8.821, 23.868], [5.738, 1.737, 18.65], [1.907, 3.678, 18.321], [8.505, 3.492, 19.635], [0.222, 0.709, 14.714], [1.82, 5.329, 20.219], [2.921, 0.07, 21.857], [5.322, 8.818, 23.871], [4.321, 5.41, 19.969], [9.426, 3.569, 23.446], [8.254, 9.19, 16.167], [1.508, 5.324, 22.344], [1.764, 1.795, 20.146], [1.785, 10.462, 18.273], [10.488, 8.861, 13.337], [1.512, 1.822, 22.342], [0.39, 7.073, 22.053], [9.575, 5.361, 19.654], [6.762, 1.82, 22.351], [7.393, 2.85, 17.896], [9.58, 1.836, 19.992], [5.654, 8.912, 18.71], [8.409, 7.097, 19.636], [5.646, 3.571, 22.058], [7.037, 5.282, 19.938], [1.511, 8.822, 22.341], [0.396, 0.071, 22.052], [0.073, 5.321, 23.868], [5.32, 5.321, 23.871], [0.476, 8.874, 16.2], [3.274, 3.659, 19.792], [9.424, 7.07, 23.445], [8.172, 0.064, 21.865], [4.263, 8.839, 20.116], [9.89, 3.461, 18.062], [3.857, 2.013, 14.672], [8.479, 0.083, 19.717], [2.919, 3.572, 21.861], [9.429, 0.068, 23.444], [8.133, 5.322, 23.819], [8.135, 1.822, 23.82], [0.467, 8.876, 18.301], [2.879, 5.326, 23.815], [1.533, 7.034, 18.324], [7.016, 1.894, 20.226], [6.76, 8.82, 22.348], [2.915, 7.079, 21.859], [0.394, 3.572, 22.053], [2.883, 1.823, 23.814], [4.171, 7.072, 23.444], [5.323, 1.82, 23.871], [3.015, 7.092, 19.752], [9.546, 8.787, 19.836], [8.133, 8.819, 23.821], [5.676, 5.533, 18.432], [9.811, 0.183, 18.129], [10.329, 7.027, 12.848], [6.98, 0.041, 18.383], [1.933, 1.673, 14.755], [7.181, 5.363, 16.653], [9.205, 3.341, 14.85], [1.013, 6.976, 15.68], [6.94, 7.347, 18.156], [1.217, 3.187, 13.954], [7.406, 0.234, 11.176], [1.722, 6.876, 13.778], [4.219, 7.634, 13.335], [4.346, 9.901, 13.049], [6.34, 7.544, 15.133], [4.461, 7.174, 18.182], [9.231, 7.111, 14.854], [0.621, 5.142, 18.27], [2.765, 6.837, 12.233], [8.046, 7.36, 16.235], [9.389, 7.243, 17.765], [9.79, 9.635, 14.896], [5.843, 0.903, 13.282], [4.527, 0.088, 18.207], [0.998, 6.982, 11.4]]}, "structure_after_r2SCAN": {"cell_angstrom": [10.5, 10.5, 29.0], "elements": "O Si Si Si O O O Si O O O Si Si O Si O Si Si Si O Si O O Si O O O Si Si O O O O O Si O O Si O O Si O O O O Si O O Si O O O O Si O Si O O O Si Si O O Si O O O O O O O O Hf O O Hf O O O O Hf O O Hf Hf O Hf O O O Hf O Hf O O O O O Hf O Hf O O O Hf O O Hf O O Hf Hf O O Hf O O O O Hf Hf O O O O Hf O Hf O O Hf O O O Hf O O O Hf O Hf O O Hf O Nb O Nb O O Li O O O O O Li O O O Nb Nb Nb O Nb O O O", "tags": "111000111110010001101110010110011100010110000011001010110000011100100001212122111212211222111112212121112212111121222211221111222212112222221121111111111111111111111111", "positions_angstrom": [[4.997, 3.34, 12.364], [3.771, 3.65, 11.352], [6.356, 7.44, 9.082], [1.159, 3.825, 5.917], [6.919, 7.622, 5.933], [6.469, 1.469, 6.154], [10.158, 4.257, 9.899], [9.046, 3.621, 10.903], [4.665, 3.954, 17.758], [9.855, 2.891, 12.099], [4.112, 10.519, 11.053], [8.874, 3.632, 6.243], [10.361, 4.846, 8.418], [6.497, 3.172, 14.656], [3.841, 4.795, 5.721], [1.033, 4.197, 7.504], [7.846, 0.888, 6.832], [8.201, 1.046, 9.912], [4.133, 9.273, 9.99], [4.77, 3.497, 5.322], [7.491, 6.159, 11.546], [9.769, 0.73, 10.036], [2.629, 0.455, 13.079], [8.081, 8.376, 6.817], [1.217, 0.791, 8.154], [8.04, 4.664, 11.608], [1.856, 8.238, 7.335], [7.048, 10.55, 12.629], [0.51, 10.483, 9.364], [8.982, 2.022, 6.536], [10.392, 9.069, 8.786], [6.472, 6.414, 12.769], [3.268, 8.062, 10.62], [8.713, 7.215, 11.636], [2.26, 1.358, 7.051], [3.602, 4.779, 7.32], [3.718, 9.927, 8.544], [10.345, 3.733, 13.407], [2.317, 4.683, 5.129], [8.063, 2.636, 10.106], [5.378, 2.5, 13.721], [7.567, 8.204, 8.376], [1.594, 2.268, 5.902], [10.159, 4.002, 5.291], [4.715, 6.122, 5.399], [6.066, 3.047, 6.205], [1.669, 2.208, 16.226], [5.595, 8.649, 9.817], [0.318, 7.854, 7.81], [0.245, 6.421, 8.584], [1.591, 10.477, 10.586], [8.157, 9.908, 6.276], [3.128, 5.068, 11.866], [4.162, 3.597, 8.262], [10.29, 5.284, 13.001], [5.831, 7.726, 13.47], [7.372, 3.883, 5.681], [3.384, 2.216, 7.864], [7.768, 0.681, 8.417], [3.17, 9.232, 7.168], [5.41, 7.195, 6.409], [4.193, 3.938, 9.823], [6.744, 6.318, 10.142], [2.686, 0.75, 11.492], [5.585, 6.609, 7.924], [2.811, 0.039, 6.275], [2.767, 2.362, 11.269], [9.612, 7.793, 6.689], [8.996, 4.578, 7.565], [4.389, 8.449, 6.477], [5.712, 3.369, 7.777], [6.3, 9.104, 12.73], [4.022, 0.392, 22.963], [4.111, 2.166, 19.553], [5.495, 0.393, 21.578], [2.973, 0.383, 19.289], [2.73, 9.15, 23.336], [8.015, 7.391, 21.384], [8.333, 10.65, 13.549], [6.855, 9.126, 19.769], [0.471, 2.108, 17.989], [8.018, 3.892, 21.385], [0.491, 5.659, 16.083], [4.022, 3.893, 22.966], [6.607, 5.645, 21.87], [1.596, 9.113, 19.699], [7.945, 3.85, 15.863], [5.49, 7.394, 21.576], [-0.077, 2.142, 23.386], [-0.077, 9.144, 23.389], [5.553, 2.05, 18.165], [1.617, 4.013, 17.949], [8.32, 3.809, 19.223], [0.364, 0.919, 14.427], [1.663, 5.708, 19.73], [2.769, 0.394, 21.378], [5.17, 9.141, 23.391], [4.177, 5.727, 19.482], [9.274, 3.892, 22.966], [8.347, 9.378, 15.859], [1.356, 5.647, 21.864], [1.617, 2.113, 19.685], [1.622, 10.798, 17.84], [10.475, 9.023, 13.016], [1.36, 2.144, 21.863], [0.238, 7.396, 21.573], [9.415, 5.613, 19.301], [6.61, 2.143, 21.871], [7.197, 3.158, 17.564], [9.43, 2.181, 19.509], [5.536, 9.219, 18.204], [8.27, 7.379, 19.242], [5.494, 3.894, 21.579], [6.863, 5.595, 19.504], [1.359, 9.145, 21.862], [0.244, 0.394, 21.573], [-0.079, 5.644, 23.389], [5.168, 5.644, 23.392], [0.484, 9.052, 15.85], [3.099, 3.987, 19.304], [9.272, 7.393, 22.966], [8.02, 0.387, 21.386], [4.127, 9.154, 19.604], [9.591, 3.829, 17.485], [4.007, 2.262, 14.572], [8.3, 0.412, 19.229], [2.767, 3.895, 21.382], [9.277, 0.39, 22.965], [7.981, 5.645, 23.34], [7.983, 2.145, 23.341], [0.347, 9.208, 17.913], [2.727, 5.649, 23.335], [1.492, 7.36, 17.796], [6.84, 2.158, 19.771], [6.608, 9.143, 21.869], [2.763, 7.402, 21.38], [0.242, 3.895, 21.574], [2.731, 2.146, 23.335], [4.019, 7.395, 22.964], [5.171, 2.143, 23.392], [2.925, 7.407, 19.269], [9.368, 9.103, 19.357], [7.981, 9.142, 23.342], [5.56, 5.817, 17.947], [9.672, 0.506, 17.671], [10.326, 7.141, 12.649], [6.833, 0.362, 17.866], [2.096, 1.888, 14.532], [7.227, 5.6, 16.345], [9.445, 3.426, 14.674], [1.333, 7.286, 15.579], [6.874, 7.649, 17.744], [1.428, 3.37, 13.646], [7.346, 0.308, 11.06], [1.719, 7.079, 13.637], [4.234, 7.73, 13.185], [4.391, 10.025, 13.014], [6.244, 7.77, 15.02], [4.375, 7.467, 17.682], [9.121, 7.216, 14.468], [0.414, 5.572, 17.828], [2.766, 6.904, 12.12], [8.041, 7.566, 15.897], [9.38, 7.34, 17.441], [9.864, 9.893, 14.553], [5.85, 1.021, 13.194], [4.368, 0.391, 17.714], [1.043, 7.03, 11.234]]}, "run_times": ["melt and quench of 2 cells with the learned potential PET-MAD, 64 runs (168 atoms): 2,368 to 6,025 s each on 4 vCPUs (AMD EPYC, Intel Xeon).", "r²SCAN relaxation, 128 runs (168 atoms): 86 to 1,017 s each on 16 vCPUs (AMD EPYC, Intel Xeon).", "HSE06 single point, 4 runs (168 atoms): 381 to 480 s each on 16 vCPUs (AMD EPYC)."]}